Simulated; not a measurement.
{"formula": "YFeB14", "space_group": "Imma", "property": "electric field gradients and quadrupole couplings", "method": {"name": "r²SCAN", "program": "dft", "known_error": "In our tests on 74 crystals, none a known magnet or with a U, 83 quadrupole couplings lay typically 10% from the measured ones, but small ones can be far off, and in four salts with nearly degenerate d orbitals Fe's Mössbauer splittings were mostly 1.6 to 3 times too large."}, "notes": ["The gradients are for atoms at rest. Vzz is the tensor's principal value of largest size. A coupling is the size of eQVzz/h, for the isotope's tabulated quadrupole moment Q (Stone, IAEA, INDC(NDS)-0833, 2021). A site's number counts its element's sites in the structure's order.", "The gradients are those of the magnetic state, whose order, uneven filling of the orbitals or slight distortion can give a site a gradient or an asymmetry that the structure's symmetry forbids. Where it makes a site's atoms differ, the largest is given. An NQR line leaves out the hyperfine field of that order, which would split it.", "The remaining notes are on the crystal's structure and ground state.", "r²SCAN puts the magnetic metals Cr, Fe and Co too low in energy beside many of their compounds, so one that has been made can seem unstable, most of all where that element is among its competing phases.", "r²SCAN can give a metal moments that are too large, or that the real one lacks, and can choose the wrong order."], "caution": "Some of these results are doubtful; see the notes after them.", "structure": {"cell": {"a": 5.849, "b": 10.561, "c": 8.258}, "sites": [["Y", "4e", 0, 0.25, 0.6343], ["Fe", "4c", 0.25, 0.25, 0.25], ["B", "8h", 0, 0.0879, 0.1686], ["B", "8h", 0, 0.1374, 0.3708], ["B", "8h", 0, 0.1668, 0.9651], ["B", "16j", 0.1605, 0.0602, 0.8387], ["B", "16j", 0.2482, 0.0793, 0.0468]], "relaxed_in": "r²SCAN", "starting_structure": "a calculated one from the Alexandria database"}, "values": {"sites": {"Y": {"Vzz_1e21_V_per_m2": 7.51, "asymmetry": 0.74}, "Fe": {"Vzz_1e21_V_per_m2": 2.35, "asymmetry": 0.11}, "B1": {"Vzz_1e21_V_per_m2": 0.81, "asymmetry": 0.95, "Vzz_axis": "at 90° to its shortest bond (to B)", "isotope": "11B", "quadrupole_coupling_size_MHz": 0.796, "highest_NQR_line_MHz": 0.454}, "B2": {"Vzz_1e21_V_per_m2": 1.3, "asymmetry": 0.14, "Vzz_axis": "along b", "isotope": "11B", "quadrupole_coupling_size_MHz": 1.27, "highest_NQR_line_MHz": 0.638}, "B3": {"Vzz_1e21_V_per_m2": -1.1, "asymmetry": 0.07, "Vzz_axis": "along b (towards a neighbouring B)", "isotope": "11B", "quadrupole_coupling_size_MHz": 1.08, "highest_NQR_line_MHz": 0.538}, "B4": {"Vzz_1e21_V_per_m2": -0.62, "asymmetry": 0.22, "Vzz_axis": "towards a neighbouring B", "isotope": "11B", "quadrupole_coupling_size_MHz": 0.612, "highest_NQR_line_MHz": 0.309}, "B5": {"Vzz_1e21_V_per_m2": -0.91, "asymmetry": 0.65, "Vzz_axis": "towards a neighbouring B", "isotope": "11B", "quadrupole_coupling_size_MHz": 0.897, "highest_NQR_line_MHz": 0.479}}}, "ground_state": {"method": "r²SCAN", "program": "dft", "energy_above_hull_meV_per_atom": 68, "magnetic_order": "antiferromagnetic"}, "notes_on_the_results": {"notes": ["By Löwdin's projections, B2's p orbital along the axis of Vzz holds 0.77 electrons, and the two across it 0.94 each on average; B3's p orbital along the axis of Vzz holds 0.90 electrons, and the two across it 0.75 each on average; B5's p orbital along the axis of Vzz holds 0.88 electrons, and the two across it 0.76 each on average. These counts move charge from anions to cations, so they compare only between sites with like neighbours, and to about 0.03 electron. In our tests an imbalance of under 0.2 electron followed the gradient poorly.", "At Y and Fe, a coarser mesh of k-points may change the gradient by up to a quarter, or by 0.04 × 10²¹ V/m² where it is small.", "Where the asymmetry is near 1, Vzz's sign and axis say little."]}, "run_times": {"this_property": ["r²SCAN single point with electric field gradients, 2 runs (64 atoms, spin-polarised): 45 s (108 k-points) and 78 s (200 k-points) on 16 vCPUs (AMD EPYC).", "r²SCAN single point (64 atoms, 200 k-points, spin-polarised): 3.3 min on 16 vCPUs (Intel Xeon).", "Together these used 85 vCPU-minutes."]}}